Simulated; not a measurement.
{"series": "Responses to fields and strains: Hf0.75Zr0.25O2 with n Sr on cation sites and n anion vacancies, in a cell of 32 formula units, stress-free", "what_changes": "the number n", "about": "These values are gathered from the members' own records, and the series may have further members that aren't given here. A pair of members is compared in the methods that have both. The methods disagree on it if two put it in opposite orders, each by more than any stated margin, and it's otherwise too close to tell if one is within that margin. Signs are counted likewise. A percentage is null where the mean size is within the margin. Agreement between methods doesn't show that they're right.", "quantities": [{"quantity": "the polar phase's mean static permittivity", "methods_and_checks": ["DFT, for one domain at 0 K, from structures that the learned potential PET-MAD proposed. Each functional has its own relaxations. Against measurements, the static permittivity of stress-free cells in r²SCAN+rVV10 had errors of −31 to +145% (8 values) in HfO2 and its alloys and −11 to +27% (6 values) in ZrO2 and its alloys."], "members": [{"member": "n = 0 (Hf24Zr8O64)", "r²SCAN+rVV10": 21.9, "r²SCAN": 22.6, "PBEsol": 23.2, "LDA": 21.9, "HSE06": 21.7}, {"member": "n = 1 (Hf23Zr8SrO63)", "r²SCAN+rVV10": 22.0, "r²SCAN": 22.7, "PBEsol": 23.3, "LDA": 22.0, "HSE06": 21.9}, {"member": "n = 2 (Hf23Zr7Sr2O62)", "r²SCAN+rVV10": 22.0, "r²SCAN": 22.8, "PBEsol": 23.3, "LDA": 22.0, "HSE06": 22.2}], "agreement": {"margin": 0.2, "all methods": {"on_each_member's_sign": {"agree": 3, "disagree": 0}, "on_each_pair's_order": {"agree": 0, "disagree": 0, "too_close_to_tell": 3}}, "r²SCAN against r²SCAN+rVV10": {"on_each_member's_sign": {"agree": 3, "disagree": 0}, "on_each_pair's_order": {"agree": 0, "disagree": 0, "too_close_to_tell": 3}, "mean_difference": 0.733, "mean_absolute_difference_as_percent_of_the_mean_size": 3.3, "mean_absolute_difference_in_changes_between_members_as_percent_of_their_mean_size": null}, "PBEsol against r²SCAN+rVV10": {"on_each_member's_sign": {"agree": 3, "disagree": 0}, "on_each_pair's_order": {"agree": 0, "disagree": 0, "too_close_to_tell": 3}, "mean_difference": 1.3, "mean_absolute_difference_as_percent_of_the_mean_size": 5.9, "mean_absolute_difference_in_changes_between_members_as_percent_of_their_mean_size": null}, "LDA against r²SCAN+rVV10": {"on_each_member's_sign": {"agree": 3, "disagree": 0}, "on_each_pair's_order": {"agree": 0, "disagree": 0, "too_close_to_tell": 3}, "mean_difference": 0.0, "mean_absolute_difference_as_percent_of_the_mean_size": 0.0, "mean_absolute_difference_in_changes_between_members_as_percent_of_their_mean_size": null}, "HSE06 against r²SCAN+rVV10": {"on_each_member's_sign": {"agree": 3, "disagree": 0}, "on_each_pair's_order": {"agree": 0, "disagree": 0, "too_close_to_tell": 3}, "mean_difference": -0.0333, "mean_absolute_difference_as_percent_of_the_mean_size": 0.8, "mean_absolute_difference_in_changes_between_members_as_percent_of_their_mean_size": null}}}, {"quantity": "the polar phase's e33, in C/m²", "methods_and_checks": ["DFT, for one domain at 0 K, from structures that the learned potential PET-MAD proposed. Each functional has its own relaxations. Signs are for an axis along the polarisation, as counted from the fluorite structure. This quantity wasn't checked against measurements in HfO2 or ZrO2."], "members": [{"member": "n = 0 (Hf24Zr8O64)", "r²SCAN": -1.32, "PBEsol": -1.39, "LDA": -1.54, "HSE06": -1.32}, {"member": "n = 1 (Hf23Zr8SrO63)", "r²SCAN+rVV10": -1.47, "r²SCAN": -1.31, "PBEsol": -1.37, "LDA": -1.56, "HSE06": -1.28}, {"member": "n = 2 (Hf23Zr7Sr2O62)", "r²SCAN": -1.28, "PBEsol": -1.34, "LDA": -1.55, "HSE06": -1.22}]}, {"quantity": "the polar phase's d33 with its plane clamped, in pm/V", "methods_and_checks": ["DFT, for one domain at 0 K, from structures that the learned potential PET-MAD proposed. Each functional has its own relaxations. Signs are for an axis along the polarisation, as counted from the fluorite structure. This quantity wasn't checked against measurements in HfO2 or ZrO2."], "members": [{"member": "n = 0 (Hf24Zr8O64)", "r²SCAN+rVV10": -3.64, "r²SCAN": -3.28, "PBEsol": -3.61, "LDA": -3.89, "HSE06": -3.21}, {"member": "n = 1 (Hf23Zr8SrO63)", "r²SCAN+rVV10": -3.89, "r²SCAN": -3.44, "PBEsol": -3.77, "LDA": -4.16, "HSE06": -3.27}, {"member": "n = 2 (Hf23Zr7Sr2O62)", "r²SCAN": -3.61, "PBEsol": -3.94, "LDA": -4.38, "HSE06": -3.37}]}, {"quantity": "the tetragonal phase's mean static permittivity", "methods_and_checks": ["DFT, for one domain at 0 K, from structures that the learned potential PET-MAD proposed. Each functional has its own relaxations. Against measurements, the static permittivity of stress-free cells in r²SCAN+rVV10 had errors of −31 to +145% (8 values) in HfO2 and its alloys and −11 to +27% (6 values) in ZrO2 and its alloys."], "members": [{"member": "n = 0 (Hf24Zr8O64)", "r²SCAN+rVV10": 68.9, "r²SCAN": 96.3, "PBEsol": 72.9, "LDA": 50.6, "HSE06": 71.1}, {"member": "n = 1 (Hf23Zr8SrO63)", "note": "In every method the tetragonal cell has distorted with the cell's own period, and only 22 to 33% of the Hf and Zr that could have eight bonds keep them. That can halve its permittivity. The tetragonal phase's ions don't respond linearly to fields of ±1 MV/cm in r²SCAN+rVV10, so its linear values may hold only for much smaller ones.", "r²SCAN+rVV10": 31.3, "r²SCAN": 27.7, "PBEsol": 32.4, "LDA": 27.9, "HSE06": 26.8}, {"member": "n = 2 (Hf23Zr7Sr2O62)", "note": "In every method the tetragonal cell has distorted with the cell's own period, and only 31 to 40% of the Hf and Zr that could have eight bonds keep them. That can halve its permittivity. The tetragonal phase's ions don't respond linearly to fields of ±1 MV/cm in r²SCAN+rVV10, so its linear values may hold only for much smaller ones.", "r²SCAN+rVV10": 28.5, "r²SCAN": 30.2, "PBEsol": 31.5, "LDA": 39.7, "HSE06": 28.7}], "agreement": {"margin": 0.5, "all methods": {"on_each_member's_sign": {"agree": 3, "disagree": 0}, "on_each_pair's_order": {"agree": 2, "disagree": 1}}, "r²SCAN against r²SCAN+rVV10": {"on_each_member's_sign": {"agree": 3, "disagree": 0}, "on_each_pair's_order": {"agree": 2, "disagree": 1}, "mean_difference": 8.5, "mean_absolute_difference_as_percent_of_the_mean_size": 25.4, "mean_absolute_difference_in_changes_between_members_as_percent_of_their_mean_size": 76.7}, "PBEsol against r²SCAN+rVV10": {"on_each_member's_sign": {"agree": 3, "disagree": 0}, "on_each_pair's_order": {"agree": 3, "disagree": 0}, "mean_difference": 2.7, "mean_absolute_difference_as_percent_of_the_mean_size": 6.3, "mean_absolute_difference_in_changes_between_members_as_percent_of_their_mean_size": 7.2}, "LDA against r²SCAN+rVV10": {"on_each_member's_sign": {"agree": 3, "disagree": 0}, "on_each_pair's_order": {"agree": 2, "disagree": 1}, "mean_difference": -3.5, "mean_absolute_difference_as_percent_of_the_mean_size": 25.6, "mean_absolute_difference_in_changes_between_members_as_percent_of_their_mean_size": 73.0}, "HSE06 against r²SCAN+rVV10": {"on_each_member's_sign": {"agree": 3, "disagree": 0}, "on_each_pair's_order": {"agree": 2, "disagree": 1}, "mean_difference": -0.7, "mean_absolute_difference_as_percent_of_the_mean_size": 5.4, "mean_absolute_difference_in_changes_between_members_as_percent_of_their_mean_size": 16.6}}}, {"quantity": "the monoclinic phase's mean static permittivity", "methods_and_checks": ["DFT, for one domain at 0 K, from structures that the learned potential PET-MAD proposed. Each functional has its own relaxations. Against measurements, the static permittivity of stress-free cells in r²SCAN+rVV10 had errors of −31 to +145% (8 values) in HfO2 and its alloys and −11 to +27% (6 values) in ZrO2 and its alloys."], "members": [{"member": "n = 0 (Hf24Zr8O64)", "r²SCAN+rVV10": 17.9, "r²SCAN": 18.2, "PBEsol": 18.8, "LDA": 18.0, "HSE06": 17.5}, {"member": "n = 1 (Hf23Zr8SrO63)", "r²SCAN+rVV10": 18.0, "r²SCAN": 18.4, "PBEsol": 19.0, "LDA": 18.0, "HSE06": 17.7}, {"member": "n = 2 (Hf23Zr7Sr2O62)", "r²SCAN+rVV10": 18.0, "r²SCAN": 18.4, "PBEsol": 18.9, "LDA": 17.9, "HSE06": 17.8}], "agreement": {"margin": 0.2, "all methods": {"on_each_member's_sign": {"agree": 3, "disagree": 0}, "on_each_pair's_order": {"agree": 0, "disagree": 0, "too_close_to_tell": 3}}, "r²SCAN against r²SCAN+rVV10": {"on_each_member's_sign": {"agree": 3, "disagree": 0}, "on_each_pair's_order": {"agree": 0, "disagree": 0, "too_close_to_tell": 3}, "mean_difference": 0.367, "mean_absolute_difference_as_percent_of_the_mean_size": 2.0, "mean_absolute_difference_in_changes_between_members_as_percent_of_their_mean_size": null}, "PBEsol against r²SCAN+rVV10": {"on_each_member's_sign": {"agree": 3, "disagree": 0}, "on_each_pair's_order": {"agree": 0, "disagree": 0, "too_close_to_tell": 3}, "mean_difference": 0.933, "mean_absolute_difference_as_percent_of_the_mean_size": 5.2, "mean_absolute_difference_in_changes_between_members_as_percent_of_their_mean_size": null}, "LDA against r²SCAN+rVV10": {"on_each_member's_sign": {"agree": 3, "disagree": 0}, "on_each_pair's_order": {"agree": 0, "disagree": 0, "too_close_to_tell": 3}, "mean_difference": 0.0, "mean_absolute_difference_as_percent_of_the_mean_size": 0.4, "mean_absolute_difference_in_changes_between_members_as_percent_of_their_mean_size": null}, "HSE06 against r²SCAN+rVV10": {"on_each_member's_sign": {"agree": 3, "disagree": 0}, "on_each_pair's_order": {"agree": 0, "disagree": 0, "too_close_to_tell": 3}, "mean_difference": -0.3, "mean_absolute_difference_as_percent_of_the_mean_size": 1.7, "mean_absolute_difference_in_changes_between_members_as_percent_of_their_mean_size": null}}}]}